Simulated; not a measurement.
{"formula": "C12H22N2O3S", "space_group": "Pc", "property": "Bader charges", "method": {"name": "r²SCAN+rVV10, with Bader's analysis of the density", "program": "our DFT code", "known_error": "In our tests on over 100 crystals, our DFT code's and VASP's mean charges of an element differed by 0.01 e in the median, and by about 0.3 e at most, in perchlorates, where our DFT code's match a calculation with all the electrons."}, "notes": ["Sites are numbered by element in the order of the structure's list, and are given only where an element's atoms differ by 0.05 e or more.", "A Bader charge is not an oxidation state: in a salt it's usually smaller, and in an alloy it also counts how the atoms share the space.", "Our own script averages the atoms' charges, and gives any maximum of the density on a bond between two like atoms of a non-metal or metalloid to those atoms.", "The remaining notes are on the crystal's structure and ground state.", "In a crystal of molecules, the gap in r²SCAN+rVV10 was typically 35 to 45% narrower than by G₀W₀ in our tests."], "caution": "The crystal's structure or ground state is in some doubt; see the notes after the results.", "values": {"mean_charges_e": {"C": 0.06, "H": 0.12, "O": -1.42, "N": -1.21, "S": 3.37}, "charges_of_unlike_sites_e": {"C1": -0.03, "C2": -0.03, "C3": -0.21, "C4": -0.02, "C5": 0.04, "C6": 0.28, "C7": 0.29, "C8": 0.02, "C9": 0.48, "C10": -0.04, "C11": -0.02, "C12": -0.04, "H1": 0.06, "H2": 0.0, "H3": 0.08, "H4": 0.02, "H5": 0.01, "H6": 0.03, "H7": 0.01, "H8": 0.51, "H9": 0.5, "H10": 0.07, "H11": 0.06, "H12": 0.46, "H13": 0.48, "H14": 0.02, "H15": 0.03, "H16": 0.06, "H17": 0.03, "H18": 0.06, "H19": 0.05, "H20": 0.0, "H21": 0.01, "H22": 0.03, "N1": -1.13, "N2": -1.29}, "mean_basin_volumes_Å3": {"C": 9.8, "H": 6.0, "O": 17.3, "N": 13.8, "S": 5.2}}, "structure": {"cell": {"a": 9.583, "b": 6.387, "c": 14.152, "beta": 128.5}, "sites": [["C", "2a", 0, 0.0423, 0], ["C", "2a", 0.0566, 0.3996, 0.0705], ["C", "2a", 0.1148, 0.1933, 0.0857], ["C", "2a", 0.2123, 0.3189, 0.4139], ["C", "2a", 0.2579, 0.4535, 0.9127], ["C", "2a", 0.4573, 0.4141, 0.9964], ["C", "2a", 0.6826, 0.1235, 0.0877], ["C", "2a", 0.6968, 0.1128, 0.5888], ["C", "2a", 0.7698, 0.3045, 0.882], ["C", "2a", 0.83, 0.0957, 0.9001], ["C", "2a", 0.8874, 0.1901, 0.679], ["C", "2a", 0.886, 0.4545, 0.97], ["H", "2a", 0.0454, 0.1181, 0.5124], ["H", "2a", 0.0679, 0.2974, 0.3557], ["H", "2a", 0.1456, 0.5168, 0.1374], ["H", "2a", 0.2035, 0.4063, 0.8214], ["H", "2a", 0.196, 0.3533, 0.9402], ["H", "2a", 0.2647, 0.2159, 0.381], ["H", "2a", 0.2669, 0.269, 0.5049], ["H", "2a", 0.4317, 0.1268, 0.9178], ["H", "2a", 0.4309, 0.1166, 0.0368], ["H", "2a", 0.5216, 0.489, 0.9633], ["H", "2a", 0.5202, 0.4681, 0.0882], ["H", "2a", 0.5186, 0.2383, 0.734], ["H", "2a", 0.5478, 0.4909, 0.783], ["H", "2a", 0.6154, 0.1793, 0.6113], ["H", "2a", 0.639, 0.1661, 0.4976], ["H", "2a", 0.7505, 0.2001, 0.0575], ["H", "2a", 0.7366, 0.1847, 0.1767], ["H", "2a", 0.7398, 0.0216, 0.3341], ["H", "2a", 0.8396, 0.3855, 0.4584], ["H", "2a", 0.8908, 0.3611, 0.6798], ["H", "2a", 0.946, 0.1382, 0.7703], ["H", "2a", 0.9725, 0.1338, 0.6577], ["O", "2a", 0.3162, 0.0638, 0.7645], ["O", "2a", 0.4197, 0.0526, 0.1555], ["O", "2a", 0.4186, 0.297, 0.2879], ["N", "2a", 0.491, 0.1847, 1.0039], ["N", "2a", 0.6044, 0.3586, 0.7804], ["S", "2a", 0.3325, 0.1169, 0.2077]], "relaxed_in": "r²SCAN+rVV10", "starting_structure": "a measured one from the Crystallography Open Database"}, "ground_state": {"method": "r²SCAN+rVV10", "program": "our DFT code", "energy_above_hull_meV_per_atom": 112, "magnetic_order": "none"}, "notes_on_the_results": {"notes": ["The remaining notes are on the crystal's structure and ground state.", "Its volume ends 7% smaller and its cell's a ends 7% shorter than in the measured structure from which it began. The calculation leaves out thermal and zero-point expansion."]}, "run_times": {"this_property": ["Our DFT code, r²SCAN+rVV10 single point with Bader charges (80 atoms, 60 k-points): 40 s on 16 vCPUs (AMD EPYC)."]}}